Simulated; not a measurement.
{"material": "amorphous Hf₈₀Y₁₁Lu₉ oxide", "family": "amorphous high-κ oxides", "design": {"base": "Hf", "second": "Lu", "second_percent": 9, "third": "Y", "third_percent": 11, "fourth": null, "fourth_percent": 0, "nitrogen": 0}, "nominal_atomic_percent": {"Hf": 27.59, "Lu": 3.1, "O": 65.52, "Y": 3.79}, "method": "One cell of this glass, which learned potentials quenched from the melt and DFT then relaxed. One cell's values scatter about the glass's. Springs kept the hot anions from pairing. So fast a quench leaves more disorder than a real glass has, and the composition may really crystallise or unmix. VASP then calculated the cells in r²SCAN+rVV10 at one k-point, without spin. A cell counts as relaxed if no force is over 0.15 eV/Å. A learned potential proposes how the ions follow a strain or a field, and directions in which it slides are pinned. That can leave one cell's modulus a fifth too high. The moduli are Voigt's averages, an upper bound. Neighbours are counted within 1.32 times the cation's usual distance to its three nearest anions, and their means are over the cations. The mean bond length averages each kind of bond's median. The formation energy is from the elements' crystals and molecules, whose runs had their own cutoff and k-meshes, with no correction. The electrons' responses are plain r²SCAN's. The spectrum is of independent electrons on a finer mesh, with the empty bands raised by HSE06's shift. Tauc's line is fitted where α is 30,000 to 200,000 per cm, and no gap is given where it ends well below the cells' lowest transitions. The index is at 633 nm, from ε∞ in a finite field, with that spectrum's dispersion.", "check_against_measurements": {"summary": "Against measurements on dense films and bulk glasses of oxides and oxynitrides, this method's mean error, and its root-mean-square error in a change, were: density 1% low and 5% (45 cases); Young's modulus 18% low and 21% (29 cases); index 1% high and 3% (34 cases); dielectric constant κ 3% low and 37% (76 cases); Tauc gap 13% low and 23% (31 cases, and 1 with no value). Over amorphous materials of all sorts, they were 1% high and 2% for 50 bond lengths, and 1% high and 13% for 53 coordination numbers. No formation energy or thermal conductivity was compared.", "properties": {"density": {"bar": "met", "least_change_taken_as_resolved": "12%"}, "Young's modulus": {"bar": "missed, with an error in a change of 21% (23% among films), against a bar of 11% and 64% for predicting no change", "least_change_taken_as_resolved": "26%"}, "refractive index": {"bar": "missed, with an error in a change of 4.1% among films, against a bar of 3.5% and 19% for predicting no change", "least_change_taken_as_resolved": "7%"}, "dielectric constant κ": {"bar": "missed, with an error in a change of 37% (45% among films), against a bar of 15% and 90% for predicting no change", "least_change_taken_as_resolved": "57%"}, "Tauc gap": {"bar": "missed, with an error in a change of 23%, against a bar of 9% and 39% for predicting no change", "least_change_taken_as_resolved": "26%"}, "mean bond length": {"bar": "missed, with an error in a change of 2.7% among films, against a bar of 2% and 22% for predicting no change", "least_change_taken_as_resolved": "4%"}, "mean coordination number": {"bar": "missed, with an error in a change of 13% (15% among films), against a bar of 10% and 69% for predicting no change", "least_change_taken_as_resolved": "17%"}}}, "atoms_in_the_cell": {"Hf": 28, "Lu": 3, "O": 65, "Y": 3}, "density_g_per_cm3": 9.356, "youngs_modulus_gpa": 147.536, "mean_coordination": 6.559, "mean_bond_length_angstrom": 2.146, "formation_energy_ev_per_atom": -3.763, "static_dielectric_constant": 21.125, "refractive_index": 2.094, "tauc_gap_ev": 5.43, "bulk_modulus_gpa": 116.637, "shear_modulus_gpa": 57.221, "electronic_dielectric_constant": 4.261, "hse06_gap_between_levels_at_gamma_ev": 5.105, "failures": [], "structure_from_the_learned_potential": {"cubic_cell_side_angstrom": 10.703, "positions_angstrom": {"Hf": [[6.518, 10.25, 4.56], [4.682, 0.311, 8.891], [3.78, 2.621, 0.053], [10.049, 3.168, 5.95], [6.662, 8.132, 8.222], [9.45, 3.106, 0.707], [1.211, 9.248, 3.782], [3.767, 10.286, 1.605], [5.098, 7.635, 0.302], [4.451, 5.605, 8.285], [0.52, 0.515, 0.641], [1.306, 6.314, 7.069], [6.75, 6.325, 5.286], [3.95, 7.753, 3.519], [8.275, 4.194, 3.477], [1.382, 0.662, 6.945], [8.63, 5.534, 8.049], [3.009, 3.537, 6.286], [1.004, 5.651, 3.606], [8.661, 9.048, 10.429], [4.74, 4.592, 2.854], [6.833, 1.24, 1.399], [2.251, 5.419, 0.74], [6.56, 4.458, 10.699], [3.969, 1.364, 4.27], [9.384, 9.257, 6.711], [0.72, 3.899, 8.888], [8.793, 8.157, 3.365]], "Lu": [[8.431, 1.136, 8.81], [6.742, 2.845, 6.559], [9.904, 6.272, 0.479]], "O": [[8.678, 7.072, 9.488], [4.582, 9.399, 4.667], [4.995, 6.227, 4.211], [0.251, 1.55, 5.217], [10.279, 0.114, 7.585], [6.407, 4.257, 4.061], [4.734, 4.168, 9.825], [2.622, 0.32, 3.23], [9.686, 4.492, 9.826], [10.442, 1.959, 9.944], [8.209, 2.401, 2.345], [10.626, 1.97, 1.876], [8.302, 0.236, 0.292], [9.898, 9.37, 4.665], [2.581, 8.73, 2.32], [3.789, 9.206, 10.468], [8.322, 4.782, 1.367], [5.564, 5.834, 1.348], [1.809, 5.027, 5.431], [6.554, 8.843, 10.234], [8.22, 9.564, 8.456], [8.116, 7.38, 6.903], [5.118, 8.644, 2.059], [3.014, 7.189, 7.774], [1.118, 7.122, 0.699], [2.469, 0.859, 0.576], [3.726, 3.34, 4.276], [1.961, 3.678, 10.365], [0.881, 6.053, 9.121], [10.69, 9.535, 10.253], [0.251, 7.962, 7.144], [0.425, 4.865, 1.752], [0.05, 10.131, 2.335], [7.073, 8.253, 4.512], [7.122, 4.523, 8.749], [0.058, 7.359, 3.441], [6.321, 1.324, 8.216], [5.898, 6.603, 9.412], [2.641, 10.181, 8.118], [5.537, 6.835, 6.91], [5.296, 9.456, 7.662], [8.818, 2.705, 7.472], [8.74, 7.915, 1.396], [7.903, 10.453, 5.922], [1.715, 9.987, 5.582], [3.288, 3.8, 1.654], [7.653, 2.6, 10.539], [8.436, 2.592, 4.855], [7.808, 4.877, 6.223], [7.739, 10.423, 2.953], [10.409, 4.927, 7.168], [4.84, 4.119, 6.856], [3.143, 1.521, 6.093], [3.474, 6.545, 10.265], [8.274, 6.247, 3.792], [2.362, 7.643, 4.809], [2.559, 4.688, 7.918], [5.686, 3.121, 1.406], [10.209, 4.404, 4.256], [3.558, 1.903, 8.874], [5.097, 0.844, 0.161], [2.918, 5.971, 2.689], [1.107, 2.725, 7.262], [5.237, 0.645, 2.715], [5.752, 1.333, 5.234]], "Y": [[1.861, 8.207, 9.649], [3.465, 8.893, 6.509], [9.559, 0.931, 3.624]]}}, "structure_relaxed_by_dft": {"cubic_cell_side_angstrom": 10.662, "positions_angstrom": {"Hf": [[6.486, 10.219, 4.563], [4.697, 0.301, 8.854], [3.757, 2.6, 0.054], [10.048, 3.186, 5.909], [6.662, 8.084, 8.185], [9.445, 3.127, 0.747], [1.197, 9.212, 3.773], [3.747, 10.24, 1.594], [5.084, 7.601, 0.304], [4.462, 5.551, 8.255], [0.493, 0.504, 0.666], [1.338, 6.281, 7.036], [6.714, 6.305, 5.248], [3.918, 7.72, 3.502], [8.22, 4.187, 3.48], [1.398, 0.657, 6.95], [8.59, 5.47, 8.002], [3.003, 3.509, 6.246], [1.002, 5.612, 3.551], [8.615, 9.034, 10.39], [4.694, 4.565, 2.842], [6.809, 1.253, 1.399], [2.22, 5.397, 0.672], [6.541, 4.448, 10.655], [3.923, 1.304, 4.262], [9.379, 9.21, 6.707], [0.687, 3.854, 8.849], [8.75, 8.136, 3.341]], "Lu": [[8.455, 1.165, 8.781], [6.724, 2.843, 6.529], [9.855, 6.266, 0.442]], "O": [[8.602, 7.043, 9.424], [4.517, 9.41, 4.634], [4.945, 6.192, 4.208], [0.27, 1.547, 5.194], [10.235, 0.147, 7.57], [6.359, 4.24, 4.066], [4.71, 4.147, 9.799], [2.559, 0.304, 3.199], [9.601, 4.474, 9.757], [10.419, 1.967, 9.931], [8.181, 2.404, 2.356], [10.585, 1.954, 1.914], [8.305, 0.26, 0.311], [9.871, 9.299, 4.671], [2.562, 8.687, 2.31], [3.779, 9.166, 10.428], [8.28, 4.785, 1.37], [5.554, 5.808, 1.353], [1.792, 4.992, 5.384], [6.519, 8.843, 10.18], [8.199, 9.536, 8.416], [8.117, 7.352, 6.853], [5.101, 8.606, 2.066], [3.031, 7.145, 7.763], [1.115, 7.115, 0.726], [2.44, 0.846, 0.568], [3.693, 3.292, 4.24], [1.964, 3.632, 10.288], [0.908, 5.983, 9.158], [10.638, 9.503, 10.21], [0.307, 7.954, 7.216], [0.387, 4.801, 1.686], [10.654, 10.061, 2.342], [7.021, 8.227, 4.504], [7.022, 4.502, 8.66], [0.037, 7.302, 3.414], [6.33, 1.324, 8.194], [5.89, 6.571, 9.391], [2.645, 10.126, 8.111], [5.535, 6.807, 6.887], [5.304, 9.422, 7.603], [8.851, 2.799, 7.491], [8.69, 7.887, 1.375], [7.926, 10.443, 5.874], [1.7, 9.944, 5.579], [3.239, 3.79, 1.634], [7.637, 2.614, 10.509], [8.411, 2.59, 4.866], [7.818, 4.863, 6.157], [7.685, 10.387, 2.94], [10.405, 4.935, 7.137], [4.834, 4.097, 6.801], [3.138, 1.495, 6.089], [3.48, 6.513, 10.221], [8.221, 6.234, 3.757], [2.325, 7.593, 4.805], [2.556, 4.672, 7.867], [5.655, 3.116, 1.408], [10.16, 4.398, 4.213], [3.548, 1.885, 8.821], [5.091, 0.836, 0.158], [2.901, 5.956, 2.646], [1.12, 2.715, 7.219], [5.195, 0.658, 2.696], [5.722, 1.335, 5.215]], "Y": [[1.842, 8.187, 9.602], [3.455, 8.847, 6.495], [9.495, 0.92, 3.658]]}}, "run_times": ["melt and quench on the learned potential PET-MAD-S 1.6 (with VASP's single points, to correct its pressure), 6 runs (99 to 101 atoms): 8,543 to 13,117 s each on 4 vCPUs (AMD EPYC).", "r²SCAN+rVV10 relaxation in VASP, 6 runs (99 to 101 atoms): 1,050 to 4,929 s each on 16 vCPUs (AMD EPYC, Intel Xeon).", "r²SCAN response to a field in VASP, 4 runs (99 to 101 atoms): 1,021 to 2,320 s each on 16 vCPUs (AMD EPYC, Intel Xeon).", "r²SCAN+rVV10 force constants in VASP, 4 runs (99 to 101 atoms): 557 to 1,309 s each on 16 vCPUs (AMD EPYC, Intel Xeon).", "r²SCAN+rVV10 elastic constants in VASP, 6 runs (99 to 101 atoms): 871 to 2,194 s each on 16 vCPUs (AMD EPYC, Intel Xeon).", "HSE06 levels in VASP, 4 runs (99 to 101 atoms): 398 to 574 s each on 16 vCPUs (AMD EPYC, Intel Xeon).", "r²SCAN optical spectrum in VASP, 4 runs (99 to 101 atoms): 892 to 1,612 s each on 16 vCPUs (AMD EPYC, Intel Xeon)."]}